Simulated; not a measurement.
{"formula": "CuGa2S4", "space_group": "P-42m", "property": "electric field gradients and quadrupole couplings", "method": {"name": "r²SCAN", "program": "dft", "known_error": "In our tests on 74 crystals, none a known magnet or with a U, 83 quadrupole couplings lay typically 10% from the measured ones, but small ones can be far off, and in four salts with nearly degenerate d orbitals Fe's Mössbauer splittings were mostly 1.6 to 3 times too large."}, "notes": ["The gradients are for atoms at rest. Vzz is the tensor's principal value of largest size. A coupling is the size of eQVzz/h, for the isotope's tabulated quadrupole moment Q (Stone, IAEA, INDC(NDS)-0833, 2021).", "The gradients are those of the magnetic state, whose order, uneven filling of the orbitals or slight distortion can give a site a gradient or an asymmetry that the structure's symmetry forbids. Where it makes a site's atoms differ, the largest is given. An NQR line leaves out the hyperfine field of that order, which would split it."], "caution": "Some of these results are doubtful; see the notes after them.", "structure": {"cell": {"a": 5.086, "c": 5.487}, "sites": [["Cu", "1a", 0, 0, 0], ["Ga", "2f", 0.5, 0, 0.5], ["S", "4n", 0.2578, 0.2578, 0.2439]], "relaxed_in": "r²SCAN", "starting_structure": "a calculated one from the Alexandria database"}, "values": {"sites": {"Cu": {"Vzz_1e21_V_per_m2": 1.85, "asymmetry": 0.0, "Vzz_axis": "along c", "isotope": "63Cu", "quadrupole_coupling_size_MHz": 9.84, "highest_NQR_line_MHz": 4.92}, "Ga": {"Vzz_1e21_V_per_m2": -0.24, "asymmetry": 0.84, "isotope": "69Ga", "quadrupole_coupling_size_MHz": 0.986, "highest_NQR_line_MHz": 0.548}, "S": {"Vzz_1e21_V_per_m2": -6.97, "asymmetry": 0.69, "isotope": "33S", "quadrupole_coupling_size_MHz": 11.7, "highest_NQR_line_MHz": 6.3}}}, "ground_state": {"method": "r²SCAN", "program": "dft", "energy_above_hull_meV_per_atom": 65, "magnetic_order": "antiferromagnetic"}, "notes_on_the_results": {"notes": ["At Cu, a coarser mesh of k-points changes the gradient by 21%.", "By Löwdin's projections, Cu's d orbitals hold 9.62 electrons, and dxy + dx²−y² − (dxz + dyz)/2 − dz² is +0.10, with z along the axis of Vzz. These counts move charge from anions to cations, so they compare only between sites with like neighbours, and to about 0.03 electron. A positive imbalance makes Vzz more positive, but uneven p orbitals, which aren't counted, often outweigh it.", "At Ga and S, a coarser mesh of k-points may change the gradient by up to a quarter, or by 0.04 × 10²¹ V/m² where it is small.", "Where the asymmetry is near 1, Vzz's sign and axis say little.", "The remaining notes are on the crystal's structure and ground state.", "DFT often gives a metal weak moments that the real one lacks, so this one's may not be real."]}, "run_times": {"this_property": ["r²SCAN single point with electric field gradients, 2 runs (14 atoms, spin-polarised): 62 s (294 k-points) and 77 s (648 k-points) on 16 vCPUs (AMD EPYC).", "r²SCAN single point (14 atoms, 294 k-points, spin-polarised): 46 s on 16 vCPUs (AMD EPYC).", "Together these used 49 vCPU-minutes."]}}